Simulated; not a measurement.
{"formula": "Zr4TaZn5", "space_group": "P4/mmm", "property": "plasma frequency and Fermi velocity", "method": {"name": "r²SCAN", "program": "The DFT code and BoltzTraP2 26.3.1", "known_error": "In our tests on 28 metals, its plasma frequencies missed the measured ones by 13% in the median and were mostly too high, most of all in the magnets Fe and FeSn, at 1.7 and 2.6 times the measured."}, "notes": ["BoltzTraP2 interpolated the bands from 456 irreducible k-points. The sums over the Fermi surface are at 300 K, without spin–orbit coupling. The plasma frequency is Drude's, unscreened. All electrons are taken to have one mean free path λ, which isn't calculated. Correlations that make electrons heavier are left out.", "These are the figures of the magnetic order that is given, and can change much with that order."], "caution": "The crystal's structure or ground state is in some doubt; see the notes after the results.", "structure": {"cell": {"a": 3.351, "c": 15.862}, "sites": [["Zr", "2g", 0, 0, 0.1901], ["Zr", "2g", 0, 0, 0.3962], ["Ta", "1a", 0, 0, 0], ["Zn", "1d", 0.5, 0.5, 0.5], ["Zn", "2h", 0.5, 0.5, 0.0883], ["Zn", "2h", 0.5, 0.5, 0.2929]], "relaxed_in": "r²SCAN", "starting_structure": "a calculated one from the Alexandria database"}, "values": {"plasma_frequency_eV": 1.81, "rms_fermi_velocity_1e5_m_per_s": 3.11, "resistivity_times_mean_free_path_1e-16_ohm_m2": 50.1, "lowest_plasma_frequency_eV": 1.75, "highest_plasma_frequency_eV": 1.92, "resistivity_times_mean_free_path_along_best_axis_1e-16_ohm_m2": 45.9, "resistivity_times_mean_free_path_along_worst_axis_1e-16_ohm_m2": 52.6}, "ground_state": {"method": "r²SCAN", "program": "dft", "energy_above_hull_meV_per_atom": 89, "magnetic_order": "antiferromagnetic"}, "notes_on_the_results": {"notes": ["The plasma frequency is 1.75 eV in the ab plane and 1.92 along c, with a root mean square of 1.81. On their own k-mesh, these sums have 0.23 states per eV and atom at the Fermi level.", "The resistivity times λ is 52.6 × 10⁻¹⁶ Ω m² in the ab plane and 45.9 along c, with a harmonic mean of 50.1.", "The remaining notes are on the crystal's structure and ground state.", "Only some starts reach its moments, and DFT often gives such a metal moments that the real one lacks, so this one's may not be real."]}, "run_times": {"this_property": ["r²SCAN single point with band energies, 7 runs (20 atoms, 256 k-points, spin-polarised): from 23 s (bands at 30 k-points) to 2.3 min (bands at 456 k-points) on 16 vCPUs (AMD EPYC), summing to 9.3 min.", "BoltzTraP2, band interpolation and Boltzmann transport, 4 runs (20 atoms): from 5 s (28 bands, 30 irreducible k-points) to 8 s (30 bands, 456 irreducible k-points) on 4 vCPUs (Intel Xeon), summing to 26 s.", "Together these used 2.5 vCPU-hours."]}}